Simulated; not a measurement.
{"material": "amorphous Al₇₀La₁₆Sr₁₄ oxide", "family": "amorphous high-κ oxides", "design": {"base": "Al", "second": "Sr", "second_percent": 14, "third": "La", "third_percent": 16, "fourth": null, "fourth_percent": 0, "nitrogen": 0}, "nominal_atomic_percent": {"Al": 28.81, "La": 6.58, "O": 58.85, "Sr": 5.76}, "method": "One cell of this glass, which learned potentials quenched from the melt and DFT then relaxed. One cell's values scatter about the glass's. Springs kept the hot anions from pairing. So fast a quench leaves more disorder than a real glass has, and the composition may really crystallise or unmix. VASP then calculated the cells in r²SCAN+rVV10 at one k-point, without spin. A cell counts as relaxed if no force is over 0.15 eV/Å. A learned potential proposes how the ions follow a strain or a field, and directions in which it slides are pinned. That can leave one cell's modulus a fifth too high. The moduli are Voigt's averages, an upper bound. Neighbours are counted within 1.32 times the cation's usual distance to its three nearest anions, and their means are over the cations. The mean bond length averages each kind of bond's median. The formation energy is from the elements' crystals and molecules, whose runs had their own cutoff and k-meshes, with no correction. The electrons' responses are plain r²SCAN's. The spectrum is of independent electrons on a finer mesh, with the empty bands raised by HSE06's shift. Tauc's line is fitted where α is 30,000 to 200,000 per cm, and no gap is given where it ends well below the cells' lowest transitions. The index is at 633 nm, from ε∞ in a finite field, with that spectrum's dispersion.", "check_against_measurements": {"summary": "Against measurements on dense films and bulk glasses of oxides and oxynitrides, this method's mean error, and its root-mean-square error in a change, were: density 1% low and 5% (45 cases); Young's modulus 18% low and 21% (29 cases); index 1% high and 3% (34 cases); dielectric constant κ 3% low and 37% (76 cases); Tauc gap 13% low and 23% (31 cases, and 1 with no value). Over amorphous materials of all sorts, they were 1% high and 2% for 50 bond lengths, and 1% high and 13% for 53 coordination numbers. No formation energy or thermal conductivity was compared.", "properties": {"density": {"bar": "met", "least_change_taken_as_resolved": "12%"}, "Young's modulus": {"bar": "missed, with an error in a change of 21% (23% among films), against a bar of 11% and 64% for predicting no change", "least_change_taken_as_resolved": "26%"}, "refractive index": {"bar": "missed, with an error in a change of 4.1% among films, against a bar of 3.5% and 19% for predicting no change", "least_change_taken_as_resolved": "7%"}, "dielectric constant κ": {"bar": "missed, with an error in a change of 37% (45% among films), against a bar of 15% and 90% for predicting no change", "least_change_taken_as_resolved": "57%"}, "Tauc gap": {"bar": "missed, with an error in a change of 23%, against a bar of 9% and 39% for predicting no change", "least_change_taken_as_resolved": "26%"}, "mean bond length": {"bar": "missed, with an error in a change of 2.7% among films, against a bar of 2% and 22% for predicting no change", "least_change_taken_as_resolved": "4%"}, "mean coordination number": {"bar": "missed, with an error in a change of 13% (15% among films), against a bar of 10% and 69% for predicting no change", "least_change_taken_as_resolved": "17%"}}}, "atoms_in_the_cell": {"Al": 28, "La": 6, "O": 57, "Sr": 6}, "density_g_per_cm3": 3.88, "youngs_modulus_gpa": 90.181, "mean_coordination": 5.125, "mean_bond_length_angstrom": 2.095, "formation_energy_ev_per_atom": -3.316, "bulk_modulus_gpa": 79.641, "shear_modulus_gpa": 34.387, "failures": [], "structure_from_the_learned_potential": {"cubic_cell_side_angstrom": 10.917, "positions_angstrom": {"Al": [[4.337, 2.2, 7.294], [0.978, 6.077, 5.66], [2.523, 10.873, 8.315], [0.392, 5.085, 8.81], [4.633, 6.867, 0.804], [8.968, 5.141, 5.538], [6.391, 5.963, 6.092], [3.315, 4.885, 6.164], [1.919, 1.999, 10.041], [9.8, 7.388, 3.727], [9.025, 8.193, 6.515], [3.704, 9.466, 1.844], [1.039, 0.105, 1.232], [6.269, 0.491, 2.139], [2.328, 4.683, 10.628], [6.034, 9.057, 7.248], [5.074, 0.407, 9.518], [1.069, 8.868, 6.57], [7.876, 0.46, 10.894], [6.81, 6.239, 3.306], [8.233, 5.025, 0.905], [3.547, 1.457, 2.548], [2.366, 0.641, 5.326], [5.271, 0.465, 5.082], [1.607, 3.355, 3.929], [0.276, 3.4, 1.397], [9.014, 3.304, 10.166], [1.104, 9.186, 3.736]], "La": [[4.041, 7.623, 4.825], [5.32, 3.379, 0.137], [7.475, 8.354, 0.809], [10.1, 10.47, 8.878], [7.628, 2.525, 7.363], [0.317, 2.744, 7.112]], "O": [[3.267, 3.521, 7.191], [5.237, 9.886, 8.57], [1.341, 2.02, 5.106], [1.261, 3.598, 9.354], [5.93, 7.239, 10.569], [2.877, 0.151, 1.551], [10.293, 5.953, 4.661], [9.462, 8.681, 4.886], [9.531, 3.744, 0.866], [0.54, 10.72, 2.89], [2.167, 9.246, 7.88], [4.798, 5.241, 5.327], [9.599, 1.116, 7.113], [1.131, 1.015, 8.68], [5.303, 9.755, 5.73], [3.444, 8.191, 0.648], [3.235, 0.789, 6.895], [3.158, 3.028, 10.767], [1.967, 4.763, 4.919], [3.73, 0.687, 4.201], [8.697, 1.63, 9.862], [0.107, 3.118, 3.09], [8.802, 6.523, 0.214], [7.458, 4.14, 10.388], [6.951, 4.84, 2.068], [8.234, 7.271, 2.88], [1.267, 10.209, 5.393], [2.762, 6.456, 6.667], [2.999, 3.015, 2.985], [5.374, 1.989, 8.708], [7.987, 0.286, 1.725], [8.428, 6.521, 6.603], [7.752, 9.263, 7.039], [1.27, 7.787, 5.189], [5.187, 1.906, 2.049], [1.541, 6.111, 9.637], [5.551, 1.927, 6.038], [10.487, 8.565, 7.425], [6.588, 0.722, 3.943], [0.503, 9.941, 10.9], [0.817, 1.812, 0.598], [3.939, 5.455, 0.008], [6.122, 0.683, 10.901], [2.826, 8.927, 3.277], [8.308, 9.843, 10.2], [3.317, 0.575, 9.738], [0.149, 8.026, 2.765], [7.41, 5.098, 4.645], [5.434, 9.834, 2.147], [5.649, 7.3, 7.281], [5.288, 6.853, 2.444], [9.697, 4.258, 8.894], [6.719, 4.582, 7.256], [6.308, 7.273, 4.757], [0.321, 5.289, 7.087], [1.216, 4.805, 1.054], [9.25, 3.449, 5.874]], "Sr": [[3.644, 7.432, 8.847], [5.758, 3.412, 3.966], [7.533, 6.154, 8.906], [7.299, 9.317, 4.213], [9.926, 1.245, 4.111], [0.788, 7.503, 0.58]]}}, "structure_relaxed_by_dft": {"cubic_cell_side_angstrom": 10.901, "positions_angstrom": {"Al": [[4.341, 2.197, 7.29], [0.973, 6.073, 5.651], [2.534, 10.858, 8.314], [0.394, 5.078, 8.796], [4.614, 6.857, 0.818], [8.951, 5.133, 5.522], [6.38, 5.963, 6.079], [3.306, 4.888, 6.162], [1.922, 1.99, 10.041], [9.79, 7.379, 3.706], [9.015, 8.186, 6.487], [3.687, 9.46, 1.827], [1.016, 0.111, 1.242], [6.26, 0.488, 2.106], [2.317, 4.676, 10.624], [6.023, 9.043, 7.234], [5.078, 0.402, 9.523], [1.089, 8.838, 6.56], [7.891, 0.446, 10.875], [6.787, 6.233, 3.294], [8.219, 5.026, 0.9], [3.539, 1.47, 2.533], [2.375, 0.641, 5.323], [5.269, 0.469, 5.068], [1.597, 3.349, 3.933], [0.262, 3.389, 1.416], [9.012, 3.294, 10.156], [1.099, 9.169, 3.734]], "La": [[4.032, 7.603, 4.792], [5.311, 3.391, 0.119], [7.475, 8.348, 0.795], [10.102, 10.432, 8.846], [7.629, 2.533, 7.358], [0.32, 2.748, 7.109]], "O": [[3.265, 3.516, 7.179], [5.23, 9.868, 8.564], [1.347, 2.017, 5.113], [1.277, 3.595, 9.338], [5.921, 7.22, 10.57], [2.854, 0.159, 1.551], [10.275, 5.945, 4.643], [9.453, 8.681, 4.859], [9.506, 3.743, 0.876], [0.523, 10.7, 2.901], [2.16, 9.236, 7.884], [4.789, 5.24, 5.321], [9.595, 1.096, 7.086], [1.136, 1.017, 8.675], [5.294, 9.743, 5.718], [3.427, 8.18, 0.639], [3.241, 0.787, 6.891], [3.142, 3.025, 10.792], [1.955, 4.756, 4.923], [3.73, 0.697, 4.19], [8.703, 1.619, 9.852], [0.095, 3.088, 3.104], [8.812, 6.52, 0.198], [7.46, 4.145, 10.354], [6.922, 4.842, 2.048], [8.219, 7.259, 2.867], [1.284, 10.188, 5.393], [2.749, 6.466, 6.652], [3.003, 3.024, 3.006], [5.373, 1.981, 8.708], [7.986, 0.228, 1.719], [8.411, 6.518, 6.576], [7.742, 9.247, 7.015], [1.264, 7.773, 5.162], [5.179, 1.906, 2.031], [1.539, 6.102, 9.626], [5.552, 1.925, 6.032], [10.48, 8.527, 7.4], [6.575, 0.728, 3.918], [0.487, 9.933, 10.884], [0.799, 1.811, 0.604], [3.925, 5.452, 0.005], [6.136, 0.677, 0.001], [2.821, 8.921, 3.267], [8.299, 9.819, 10.15], [3.321, 0.588, 9.738], [0.157, 8.011, 2.749], [7.397, 5.09, 4.626], [5.415, 9.816, 2.128], [5.648, 7.288, 7.276], [5.245, 6.834, 2.465], [9.696, 4.226, 8.87], [6.708, 4.58, 7.243], [6.305, 7.271, 4.75], [0.311, 5.287, 7.076], [1.2, 4.795, 1.064], [9.231, 3.445, 5.87]], "Sr": [[3.636, 7.425, 8.85], [5.73, 3.412, 3.961], [7.516, 6.169, 8.884], [7.287, 9.313, 4.187], [9.903, 1.196, 4.181], [0.748, 7.488, 0.561]]}}, "run_times": ["melt and quench on the learned potential PET-MAD-S 1.6 (with VASP's single points, to correct its pressure), 6 runs (97 to 102 atoms): 3,338 to 12,140 s each on 4 vCPUs (AMD EPYC, Intel Xeon).", "r²SCAN+rVV10 relaxation in VASP, 6 runs (97 to 102 atoms): 264 to 1,361 s each on 16 vCPUs (AMD EPYC, Intel Xeon).", "r²SCAN response to a field in VASP, 4 runs (100 to 102 atoms): 1,927 to 2,317 s each on 16 vCPUs (AMD EPYC).", "r²SCAN+rVV10 force constants in VASP, 4 runs (100 to 102 atoms): 526 to 860 s each on 16 vCPUs (AMD EPYC, Intel Xeon).", "r²SCAN+rVV10 elastic constants in VASP, 6 runs (97 to 102 atoms): 1,015 to 2,865 s each on 16 vCPUs (AMD EPYC).", "HSE06 levels in VASP, 4 runs (100 to 102 atoms): 241 to 265 s each on 16 vCPUs (AMD EPYC, Intel Xeon).", "r²SCAN optical spectrum in VASP, 4 runs (100 to 102 atoms): 855 to 1,249 s each on 16 vCPUs (AMD EPYC)."]}